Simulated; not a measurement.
{"material": "amorphous SiO₂/largely crystalline HfO₂ with an oxide layer of 50% Sc and 50% V", "family": "dipole layers between amorphous silica and largely crystalline hafnia", "design": {"dopant": "Sc", "codopant": "V", "share": 50}, "added_cations_1e14_per_cm2": {"Sc": 3.63, "V": 3.63}, "method": "Learned potentials made this structure. NEP89 quenched the two films, and PET-MAD relaxed them, and then, with every mass set to 25 u, melted the middle of the stack at 5000 K, held it at 3200 K for 4.5 ps, cooled it to 1400 K in 9 ps and then to 100 K, and relaxed it. r²SCAN at 500 eV (PAW, Γ point, dipole correction) then relaxed it for up to 12 steps, towards 0.12 eV/Å. Atoms tagged 0 stayed where the potentials put them, and those tagged 2 moved as one body. The undoped stacks' and crystalline oxides' values were calculated beforehand in the DFT code, with the same PAW files. A threshold shift is the vacuum step of a blank, which is the same stack with a layer of HfO₂, less this stack's.", "check_against_measurements": "This method missed its check: for six elements, differences between mean shifts were 0.32 V off, where 0.25 was allowed and predicting no change gives 0.44. That supports a large change's direction, and not its size. The other quantities are unchecked. Measured with Sc alone, in other stacks: −0.05 V for a whole film of its oxide, with fixed charge taken out (Adachi et al., ECS Transactions 11(4), 157, 2007). No measured shift was compared for V.", "limits": "There is no silicon channel, gate metal or fixed charge, and the layer was put at the interface by hand. The potentials have no explicit long-range electrostatics. PET-MAD's energies favour large dipoles more than r²SCAN's do, so it probably exaggerates differences between layers. The slab's free faces can set its gap. The melt's height is fixed by an assumed volume for each oxide, which the added thickness mostly repeats.", "note": "This is one small glass. Its step scatters from glass to glass by 0.6 to 1.2 V, depending on the layer, so only the mean of many is a prediction. A state's shares are as the DFT code divides it among the atoms, and another division would give other shares.", "zero_of_the_shifts": "The blank only adds HfO₂ to HfO₂, which should shift nothing, yet its vacuum step lies 0.26 ± 0.05 V from that of the stack with no layer, for an unknown cause. So the zero of these shifts is unsure by about that much, and those from the blank were mostly more negative than the measured ones. This layer's mean shift is negative from the blank and positive from the stack with no layer, so the calculation doesn't show which way it moves a threshold.", "threshold_shift_of_all_cells_V": {"mean": -0.174, "standard_error": 0.071, "cells": 126, "mean_from_the_stack_with_no_layer": 0.092}, "r2SCAN": {"vacuum_step_hafnia_less_silica_eV": -1.356, "slab_gap_eV": 2.016, "highest_filled_state_shares": {"Si": 0.0, "O": 0.95, "Hf": 0.05, "V": 0.0, "Sc": 0.0}, "lowest_empty_state_shares": {"Si": 0.02, "O": 0.27, "Hf": 0.01, "V": 0.7, "Sc": 0.01}, "threshold_shift_V": -0.048, "largest_force_left_eV_per_angstrom": 0.09, "dopants": {"Sc": {"effective_coordination_number": 4.53, "oxygen_bond_angstrom": 2.035, "share_of_its_oxygens_on_Si": 0.4, "share_of_its_oxygens_on_Hf": 0.55}, "V": {"effective_coordination_number": 3.91, "oxygen_bond_angstrom": 1.729, "share_of_its_oxygens_on_Si": 0.19, "share_of_its_oxygens_on_Hf": 0.62}}, "Si_O_Si_bridges": 42, "oxygens_on_one_Si": 12, "O_O_bonds": 0}, "structure_from_the_learned_potentials": {"cell_angstrom": [10.5, 10.5, 29.0], "elements": "Si O Si O O Si Si O Si O O O O Si O Si O O O O Si O Si O O Si Si Si O O O O Si O O Si O O O Si O O O Si O Si O O O O O O O Si Si O O O O O O O Si Si Si O Si O O Si O O O Hf O O O Hf Hf O Hf O O O O O O O O O O Hf O O O Hf O O O Hf O O O O O Hf O O O Hf O Hf O Hf Hf O Hf O O O O O Hf Hf O Hf Hf O O O Hf O Hf Hf O O Hf O O O Hf O Hf Hf O O V O Sc O O Sc O O O Sc O O O O O Sc O O O V V V", "tags": "000011000110111111111010000111101010110101001101010011001110000000001100122111212212122122211111112122112221221221221211122211112212211221222111111111111111111111111111", "positions_angstrom": [[4.75, 7.036, 8.509], [2.42, 5.132, 5.763], [0.911, 1.338, 6.028], [9.968, 1.146, 5.259], [9.09, 7.772, 12.372], [7.361, 5.639, 9.24], [4.015, 5.354, 6.141], [6.361, 6.863, 8.719], [9.177, 10.267, 5.692], [10.288, 8.046, 9.799], [5.257, 0.275, 12.52], [8.077, 5.046, 7.862], [0.203, 2.389, 13.106], [3.706, 0.436, 12.162], [6.536, 4.645, 10.255], [10.152, 6.928, 13.304], [2.726, 4.201, 10.307], [0.105, 5.82, 12.165], [4.496, 0.276, 9.078], [2.14, 8.976, 8.962], [1.617, 4.703, 9.262], [4.184, 5.686, 7.75], [3.589, 9.419, 9.597], [8.884, 2.545, 7.974], [4.571, 6.675, 5.352], [6.017, 2.934, 6.116], [1.333, 4.062, 6.356], [8.167, 0.503, 10.523], [0.814, 7.874, 13.854], [6.824, 5.544, 12.867], [3.186, 9.875, 11.092], [9.097, 10.41, 7.332], [1.376, 3.197, 14.037], [2.568, 8.235, 5.372], [3.37, 1.963, 11.677], [8.727, 3.839, 7.0], [9.363, 6.281, 14.604], [6.934, 1.179, 9.717], [7.56, 3.459, 5.911], [9.725, 5.122, 10.994], [10.188, 4.301, 6.363], [8.158, 9.4, 10.59], [1.618, 2.688, 5.522], [0.97, 7.788, 8.724], [1.594, 6.305, 8.932], [9.567, 8.723, 11.119], [4.386, 8.223, 7.448], [2.78, 0.019, 13.493], [6.209, 0.022, 7.368], [9.56, 0.917, 9.787], [0.701, 8.116, 7.19], [10.209, 9.089, 5.171], [0.161, 4.387, 9.905], [3.261, 3.583, 11.714], [6.171, 10.5, 5.738], [0.667, 1.459, 7.628], [8.637, 6.031, 10.199], [4.637, 4.334, 12.013], [4.286, 7.899, 9.813], [5.818, 1.536, 5.276], [7.659, 10.104, 5.162], [1.819, 3.884, 7.878], [4.148, 8.184, 5.826], [5.887, 1.155, 8.477], [1.2, 8.951, 5.886], [4.926, 4.071, 5.723], [9.696, 1.158, 8.218], [5.078, 9.391, 5.236], [8.958, 3.915, 11.782], [6.251, 4.391, 11.89], [1.77, 10.483, 5.898], [5.759, 2.565, 7.686], [9.341, 8.167, 19.507], [4.187, 2.491, 23.414], [0.187, 9.495, 21.826], [6.685, 4.335, 20.079], [5.385, 5.175, 15.45], [2.646, 0.674, 18.521], [6.853, 7.741, 22.311], [3.532, 4.474, 16.844], [4.19, 5.99, 23.413], [3.044, 0.742, 23.836], [0.663, 4.277, 14.983], [5.486, 7.74, 23.783], [1.012, 4.319, 20.12], [0.189, 5.993, 21.825], [5.438, 9.494, 21.827], [0.52, 8.471, 17.54], [0.234, 4.241, 23.78], [7.963, 2.491, 22.022], [7.966, 5.992, 22.02], [2.435, 4.426, 18.619], [5.006, 9.84, 15.384], [7.336, 0.444, 15.453], [3.502, 9.251, 19.053], [5.293, 5.889, 19.767], [2.181, 2.176, 14.951], [10.361, 0.311, 15.043], [8.294, 4.241, 23.833], [10.487, 6.38, 19.682], [5.435, 2.492, 21.827], [3.046, 7.742, 23.835], [2.265, 3.955, 12.933], [10.113, 0.593, 18.259], [0.184, 2.49, 21.823], [9.439, 2.49, 23.41], [3.043, 4.242, 23.838], [1.069, 5.758, 17.804], [5.485, 4.24, 23.783], [9.442, 9.49, 23.414], [4.232, 1.025, 19.672], [9.438, 5.99, 23.411], [0.237, 0.742, 23.783], [4.992, 3.15, 16.273], [1.602, 4.242, 22.31], [2.716, 9.492, 22.023], [5.593, 2.442, 19.749], [5.438, 5.991, 21.826], [6.08, 9.536, 17.795], [6.102, 7.73, 20.117], [8.786, 2.858, 19.455], [8.296, 0.743, 23.838], [4.189, 9.492, 23.412], [6.852, 0.741, 22.312], [7.931, 4.862, 16.17], [9.169, 1.047, 16.279], [5.39, 9.625, 19.683], [4.135, 3.976, 19.683], [2.713, 2.492, 22.025], [2.716, 5.99, 22.023], [0.142, 2.304, 19.657], [5.486, 0.743, 23.785], [1.602, 0.741, 22.308], [9.964, 5.051, 16.297], [1.554, 7.483, 20.003], [7.964, 9.492, 22.03], [1.604, 7.741, 22.309], [1.427, 0.787, 20.178], [8.295, 7.739, 23.837], [0.236, 7.743, 23.782], [6.852, 4.241, 22.309], [6.294, 2.806, 17.771], [3.364, 0.619, 15.4], [7.9, 4.08, 18.184], [4.978, 2.025, 14.716], [9.463, 3.081, 16.942], [6.469, 9.46, 16.12], [9.156, 5.596, 18.341], [0.818, 9.809, 13.558], [2.411, 10.112, 16.811], [6.031, 5.782, 17.878], [7.248, 6.071, 14.69], [8.303, 1.017, 12.094], [8.431, 2.464, 14.374], [1.678, 2.58, 18.297], [6.478, 1.306, 13.577], [6.817, 7.917, 15.519], [3.629, 6.272, 18.682], [6.74, 2.936, 12.449], [6.658, 0.728, 20.183], [3.902, 1.724, 17.118], [2.434, 7.906, 18.079], [0.047, 9.8, 11.797], [8.595, 9.505, 17.031], [3.835, 7.389, 16.436], [8.993, 2.517, 12.81], [4.606, 5.98, 16.788], [9.749, 9.277, 18.245]]}, "structure_after_r2SCAN": {"cell_angstrom": [10.5, 10.5, 29.0], "elements": "Si O Si O O Si Si O Si O O O O Si O Si O O O O Si O Si O O Si Si Si O O O O Si O O Si O O O Si O O O Si O Si O O O O O O O Si Si O O O O O O O Si Si Si O Si O O Si O O O Hf O O O Hf Hf O Hf O O O O O O O O O O Hf O O O Hf O O O Hf O O O O O Hf O O O Hf O Hf O Hf Hf O Hf O O O O O Hf Hf O Hf Hf O O O Hf O Hf Hf O O Hf O O O Hf O Hf Hf O O V O Sc O O Sc O O O Sc O O O O O Sc O O O V V V", "tags": "000011000110111111111010000111101010110101001101010011001110000000001100122111212212122122211111112122112221221221221211122211112212211221222111111111111111111111111111", "positions_angstrom": [[4.75, 7.036, 8.509], [2.42, 5.132, 5.763], [0.911, 1.338, 6.028], [9.968, 1.146, 5.259], [8.995, 7.857, 12.299], [7.352, 5.641, 9.209], [4.015, 5.354, 6.141], [6.361, 6.863, 8.719], [9.177, 10.267, 5.692], [10.278, 8.039, 9.78], [5.135, 0.363, 12.334], [8.077, 5.046, 7.862], [0.159, 2.431, 12.967], [3.572, 0.508, 12.036], [6.51, 4.613, 10.164], [10.045, 7.025, 13.237], [2.765, 4.295, 10.239], [0.045, 5.917, 12.126], [4.497, 0.271, 9.072], [2.138, 8.971, 8.918], [1.612, 4.734, 9.231], [4.184, 5.686, 7.75], [3.577, 9.418, 9.563], [8.884, 2.545, 7.974], [4.571, 6.675, 5.352], [6.017, 2.934, 6.116], [1.333, 4.062, 6.356], [8.152, 0.529, 10.492], [0.695, 7.962, 13.821], [6.776, 5.613, 12.692], [3.079, 9.892, 11.021], [9.097, 10.41, 7.332], [1.271, 3.313, 13.889], [2.568, 8.235, 5.372], [3.22, 2.027, 11.563], [8.727, 3.839, 7.0], [9.183, 6.398, 14.486], [6.921, 1.221, 9.714], [7.56, 3.459, 5.911], [9.709, 5.177, 10.956], [10.188, 4.301, 6.363], [8.13, 9.429, 10.482], [1.618, 2.688, 5.522], [0.97, 7.788, 8.724], [1.605, 6.322, 8.901], [9.524, 8.761, 11.042], [4.386, 8.223, 7.448], [2.64, 0.137, 13.37], [6.209, 0.022, 7.368], [9.555, 0.955, 9.792], [0.701, 8.116, 7.19], [10.209, 9.089, 5.171], [0.166, 4.436, 9.893], [3.211, 3.645, 11.646], [6.171, 10.5, 5.738], [0.667, 1.459, 7.628], [8.603, 6.065, 10.173], [4.625, 4.299, 11.972], [4.276, 7.903, 9.809], [5.818, 1.536, 5.276], [7.659, 10.104, 5.162], [1.819, 3.884, 7.878], [4.148, 8.184, 5.826], [5.887, 1.155, 8.477], [1.2, 8.951, 5.886], [4.926, 4.071, 5.723], [9.696, 1.158, 8.218], [5.078, 9.391, 5.236], [8.934, 3.966, 11.715], [6.227, 4.408, 11.786], [1.77, 10.483, 5.898], [5.759, 2.565, 7.686], [8.97, 8.36, 19.255], [3.775, 2.737, 23.088], [-0.225, 9.74, 21.5], [6.306, 4.578, 19.766], [5.109, 5.371, 15.151], [2.327, 0.903, 18.266], [6.441, 7.987, 21.986], [3.211, 4.692, 16.522], [3.778, 6.236, 23.087], [2.632, 0.988, 23.51], [0.457, 4.348, 14.802], [5.074, 7.985, 23.458], [0.657, 4.557, 19.782], [-0.223, 6.239, 21.5], [5.025, 9.739, 21.502], [0.193, 8.677, 17.306], [-0.178, 4.487, 23.455], [7.551, 2.737, 21.697], [7.553, 6.237, 21.695], [2.116, 4.635, 18.294], [4.889, 9.986, 15.093], [7.181, 0.574, 15.202], [3.187, 9.457, 18.784], [4.937, 6.138, 19.438], [2.142, 2.36, 14.816], [10.22, 0.455, 14.922], [7.881, 4.487, 23.508], [10.166, 6.589, 19.374], [5.022, 2.738, 21.501], [2.633, 7.988, 23.509], [2.186, 4.09, 12.815], [9.771, 0.78, 18.025], [-0.228, 2.736, 21.497], [9.027, 2.736, 23.084], [2.631, 4.488, 23.513], [0.732, 5.946, 17.484], [5.073, 4.486, 23.457], [9.029, 9.736, 23.088], [3.848, 1.229, 19.481], [9.026, 6.236, 23.085], [-0.175, 0.988, 23.457], [4.686, 3.369, 15.976], [1.19, 4.487, 21.984], [2.303, 9.738, 21.698], [5.2, 2.663, 19.424], [5.025, 6.236, 21.5], [5.807, 9.698, 17.534], [5.762, 7.96, 19.821], [8.387, 3.049, 19.256], [7.883, 0.989, 23.512], [3.777, 9.737, 23.087], [6.44, 0.987, 21.986], [7.683, 4.91, 15.926], [8.96, 1.229, 16.056], [5.052, 9.85, 19.398], [3.775, 4.22, 19.378], [2.3, 2.738, 21.699], [2.304, 6.236, 21.698], [-0.231, 2.555, 19.287], [5.073, 0.989, 23.459], [1.19, 0.986, 21.983], [9.741, 5.158, 16.1], [1.208, 7.717, 19.68], [7.552, 9.738, 21.704], [1.192, 7.987, 21.984], [1.048, 1.049, 19.86], [7.883, 7.984, 23.512], [-0.176, 7.988, 23.456], [6.439, 4.487, 21.984], [5.964, 3.067, 17.484], [3.261, 0.732, 15.235], [7.581, 4.279, 17.957], [4.838, 2.153, 14.507], [9.289, 3.242, 16.89], [6.321, 9.587, 15.905], [8.812, 5.813, 18.077], [0.7, 9.896, 13.5], [2.178, 10.253, 16.563], [5.697, 6.05, 17.558], [7.052, 6.185, 14.511], [8.259, 1.022, 12.069], [8.432, 2.598, 14.311], [1.391, 2.789, 17.97], [6.333, 1.357, 13.426], [6.652, 8.04, 15.328], [3.286, 6.505, 18.332], [6.772, 2.987, 12.371], [6.293, 0.974, 19.85], [3.692, 1.897, 16.935], [2.136, 8.165, 17.742], [-0.007, 9.845, 11.719], [8.301, 9.66, 16.779], [3.54, 7.611, 16.082], [8.934, 2.562, 12.726], [4.285, 6.197, 16.462], [9.421, 9.462, 18.027]]}, "run_times": ["melt and quench of 2 cells with the learned potential PET-MAD, 64 runs (168 atoms): 1,994 to 5,073 s each on 4 vCPUs (AMD EPYC, Intel Xeon).", "r²SCAN relaxation, 128 runs (168 atoms): 128 to 999 s each on 16 vCPUs (AMD EPYC, Intel Xeon).", "HSE06 single point, 4 runs (168 atoms): 721 to 1,553 s each on 16 vCPUs (AMD EPYC, Intel Xeon)."]}